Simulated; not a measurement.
{"formula": "Sc8Ga2Si", "space_group": "C2/m", "property": "orbital make-up of the electronic states", "method": {"name": "r²SCAN, with Löwdin's projections of the states", "program": "our DFT code", "known_error": "In our tests on 61 crystals, our DFT code and VASP agreed within 0.05 eV on a centre and 1 point on a share nine times in ten, but another choice of orbitals often changes a share by 10 to 60% of itself, and typically moves a centre by 0.1 eV, or by 0.3 for an early metal's d and 0.7 for a metal's p."}, "notes": ["Our DFT code projects the states on free atoms' orbitals, made orthogonal by Löwdin's method, and our own script averages over energy, so counts and shares are approximate.", "A shell's centre is the mean energy of the middle 80% of its filled states, over all its element's atoms, and its marks are the means around their 10% and 90% points. Its count includes its share of the bonds, so a formally empty shell has one too.", "Energies are from the Fermi level, and states are counted down to −17 eV. A shell may have gaps between its marks, so its centre is a mean and needn't be a level. Weight in a distant band can pull a mark far out, and the centre too.", "Densities of states are of both spins, and are converged to about 5%, except beside narrow peaks and in dips. Those at the Fermi level are averaged over about 0.1 eV, so beside a steep edge they take in its tail.", "The rest of the states lies in shells that aren't named, such as most elements' outer s, or in no orbital, as between the atoms. Most metals' empty p shells aren't projected on, so their neighbours' counts and shares take in part of that weight.", "The d shell of Sc is wide enough to take in part of the neighbours' states, so its weight in the filled states and at the Fermi level can be too high."], "caution": "The crystal's structure or ground state is in some doubt; see the notes after the results.", "values": {"filled_shells": {"Sc 3d": {"electrons_per_atom": 1.9, "centre_eV": -1.25, "lower_mark_eV": -3.9, "upper_mark_eV": -0.2}, "Ga 4s": {"electrons_per_atom": 1.3, "centre_eV": -6.58, "lower_mark_eV": -7.3, "upper_mark_eV": -4.6}, "Ga 4p": {"electrons_per_atom": 2.9, "centre_eV": -2.0, "lower_mark_eV": -3.6, "upper_mark_eV": -0.9}, "Si 3p": {"electrons_per_atom": 3.4, "centre_eV": -2.68, "lower_mark_eV": -3.7, "upper_mark_eV": -1.3}}, "states_at_the_fermi_level_per_eV_per_atom": 0.65, "mean_states_per_eV_per_atom_in_ranges_from_the_fermi_level": {"−1.5 to 0 eV": 0.82, "−0.3 to 0 eV": 0.79, "0 to 0.3 eV": 0.84, "0 to 1.5 eV": 1.17}, "shares_at_the_fermi_level_percent": {"Sc 3d": 85, "Ga 4p": 4, "Si 3p": 2, "the rest": 9}, "states_at_the_fermi_level_per_eV_per_atom_of_its_element": {"Sc 3d": 0.76, "Ga 4s": 0.009, "Ga 4p": 0.14, "Si 3p": 0.12}}, "structure": {"cell": {"a": 17.555, "b": 4.61, "c": 6.091, "beta": 106.28}, "sites": [["Sc", "4i", 0.0912, 0, 0.4586], ["Sc", "4i", 0.1563, 0, 0.9896], ["Sc", "4i", 0.283, 0, 0.6771], ["Sc", "4i", 0.4751, 0, 0.2212], ["Ga", "4i", 0.3212, 0, 0.2554], ["Si", "2a", 0, 0, 0]], "relaxed_in": "r²SCAN", "starting_structure": "a calculated one from the Alexandria database"}, "ground_state": {"method": "r²SCAN", "program": "our DFT code", "energy_above_hull_meV_per_atom": 88, "magnetic_order": "ferromagnetic", "kind_of_order_is_decided_in_this_method": false}, "notes_on_the_results": {"notes": ["Within 1.5 eV of the Fermi level the density of states, per eV and atom and averaged over about 0.1 eV, is highest (1.39) at +0.80 eV. Within 1.5 eV of the Fermi level it is lowest (0.53) at −1.05 eV.", "The remaining notes are on the crystal's structure and ground state.", "The magnetic order is undecided, since the lowest states are too close to rank with confidence. DFT often gives a metal weak moments that the real one lacks, so this one's may not be real."]}, "run_times": {"this_property": ["Our DFT code, r²SCAN single point with density of states (11 atoms, 384 k-points, 2,475-point k-mesh for the density of states, spin-polarised): 2.8 min on 16 vCPUs (AMD EPYC)."]}}